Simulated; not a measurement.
{"material": "PtSTe on MoS₂", "family": "stacked monolayers of transition-metal dichalcogenides", "design": {"first": "MoS2", "second": "PtSTe"}, "what": "The band offsets of one monolayer on another. The barrier for an electron is the second sheet's conduction edge less the first's, and for a hole the first's valence edge less the second's. Where a sheet's two faces are of different elements, the one named last faces the other sheet. A polar sheet's free structure may be given either way up. No sheet's stability was tested. Structures are Cartesian, in Å.", "method": "Each free sheet is relaxed in r²SCAN+rVV10 within its structure type, after a rough relaxation in PBEsol. Its band edges against the vacuum are HSE06's, with r²SCAN's shift by spin–orbit coupling. A slightly strained common cell, relaxed in r²SCAN+rVV10, adds the dipole that joining makes. It stands for a twisted or incommensurate stack, on which the spacing and binding depend. The sheets' mixing of states and screening of each other are left out, as are excitons, and an alloy is one ordered cell. All is in VASP, without spin polarisation.", "check_against_measurements": {"summary": "Five measured barriers for electrons, all between dichalcogenides of Mo, W or Pt, were missed by 0.07 eV on average, and the difference between two that share a sheet by 0.13 eV, against 0.29 for predicting no change. Three are differences of excitons' energies that neglect their binding, so are probably too small (Baranowski 2017, Catanzaro 2023, Zhao 2024), one is converted from a valence offset (Li 2021, with Goryca 2019's gaps), and the only one from tunnelling spectra was missed by 0.26 eV (Zhang 2025). No polar sheet, no sheet of Zr, Hf or Pd, and no gap or binding energy was checked.", "properties": {"barrier for electrons": {"bar": "missed, with only five measured junctions and four independent changes, where it asks for six of each (their error in a change was 0.13 eV, against 0.29 for predicting none)", "least_change_taken_as_resolved": "0.3 eV"}}, "failed": {"barrier for holes": "an error in a change of 1.12 eV, against a bar of 0.35 and 1.07 for predicting no change, mostly through three doubtful measurements among nine"}}, "caution": "Some of these results are doubtful; see the notes after them.", "first": {"name": "MoS2", "formula": "MoS2", "structure_type": "trigonal prisms, like MoS₂", "edges_against_the_facing_vacuum_eV": {"r2SCAN": {"valence": -6.111, "conduction": -4.344}, "HSE06": {"valence": -6.361, "conduction": -4.207}, "HSE06_with_spin_orbit_shift": {"valence": -6.286, "conduction": -4.212}}, "edges_in_this_cell's_zone": ["K", "K"], "gap_eV": 2.074, "least_direct_gap_eV": 2.074, "vacuum_rise_from_far_to_facing_side_eV": 0.0, "before_relaxing": {"symbols": ["S", "Mo", "S"], "cell": [[3.1571, 0.0, 0.0], [-1.57855, 2.734129, 0.0], [0.0, 0.0, 17.153204]], "positions": [[-0.0, 1.822753, 7.0], [0.0, 0.0, 8.576602], [-0.0, 1.822753, 10.153204]]}, "relaxed": {"symbols": ["S", "Mo", "S"], "cell": [[3.174149, 0.0, 0.0], [-1.587075, 2.748894, 0.0], [0.0, 0.0, 17.111484]], "positions": [[-0.0, 1.832596, 7.0], [-0.0, 0.0, 8.555742], [-0.0, 1.832596, 10.111484]]}}, "second": {"name": "PtSTe", "formula": "PtTeS", "structure_type": "octahedra, like CdI₂", "edges_against_the_facing_vacuum_eV": {"r2SCAN": {"valence": -4.989, "conduction": -3.911}, "HSE06": {"valence": -5.158, "conduction": -3.717}, "HSE06_with_spin_orbit_shift": {"valence": -4.976, "conduction": -3.746}}, "edges_in_this_cell's_zone": ["Γ", "K"], "gap_eV": 1.23, "least_direct_gap_eV": 1.786, "vacuum_rise_from_far_to_facing_side_eV": -1.621, "before_relaxing": {"symbols": ["S", "Pt", "Te"], "cell": [[3.4463, 0.0, 0.0], [-1.72315, 2.984583, 0.0], [0.0, 0.0, 17.243592]], "positions": [[-0.0, 1.989722, 7.0], [0.0, 0.0, 8.359818], [1.72315, 0.994861, 10.243592]]}, "relaxed": {"symbols": ["S", "Pt", "Te"], "cell": [[3.755893, 0.0, 0.0], [-1.877947, 3.252699, 0.0], [0.0, 0.0, 16.6527]], "positions": [[-0.0, 2.168466, 7.0], [-0.0, 0.0, 8.208981], [1.877947, 1.084233, 9.6527]]}}, "alignment": "type II, with electrons in MoS₂ and holes in PtSTe, 0.94 eV apart", "barriers_from_first_into_second_eV": {"electron": 0.29, "hole": -1.134}, "stack": {"principal_strains": [[0.0124, 0.0124], [-0.012, -0.012]], "spacing_A": 3.598, "rigid_binding_meV_per_A2": 16.38, "rise_of_second_sheet_by_the_dipole_eV": -0.176, "before_relaxing": {"symbols": ["S", "Mo", "S", "S", "Mo", "S", "S", "Mo", "S", "S", "Mo", "S", "S", "Pt", "Te", "S", "Pt", "Te", "S", "Pt", "Te"], "cell": [[6.427328, 0.0, 0.0], [-3.213664, 5.56623, 0.0], [0.0, 0.0, 23.256184]], "positions": [[0.0, 1.85541, 7.0], [0.0, 0.0, 8.555742], [0.0, 1.85541, 10.111484], [-1.606832, 4.638525, 7.0], [-1.606832, 2.783115, 8.555742], [-1.606832, 4.638525, 10.111484], [3.213664, 1.85541, 7.0], [3.213664, 0.0, 8.555742], [3.213664, 1.85541, 10.111484], [1.606832, 4.638525, 7.0], [1.606832, 2.783115, 8.555742], [1.606832, 4.638525, 10.111484], [2.452442, 0.17, 16.256184], [3.523664, 2.02541, 15.047203], [1.381221, 2.02541, 13.603484], [-0.761222, 2.02541, 16.256184], [0.31, 3.88082, 15.047203], [-1.832443, 3.88082, 13.603484], [2.452442, 3.88082, 16.256184], [0.31, 0.17, 15.047203], [4.594884, 0.17, 13.603484]]}, "relaxed": {"symbols": ["S", "Mo", "S", "S", "Mo", "S", "S", "Mo", "S", "S", "Mo", "S", "S", "Pt", "Te", "S", "Pt", "Te", "S", "Pt", "Te"], "cell": [[6.427328, 0.0, 0.0], [-3.213664, 5.56623, 0.0], [0.0, 0.0, 23.388739]], "positions": [[-0.000392, 1.855425, 7.000856], [-0.000781, 0.000298, 8.543109], [-0.003501, 1.855841, 10.089619], [-1.606614, 4.639267, 7.0], [-1.606953, 2.784374, 8.543624], [-1.604755, 4.64408, 10.081503], [3.214058, 1.855636, 7.001396], [3.215329, 0.000854, 8.543256], [3.215376, 1.856419, 10.093239], [1.60706, 4.638035, 7.000527], [1.606668, 2.781267, 8.54398], [1.607546, 4.63209, 10.086367], [2.45161, 0.168188, 16.388739], [3.522667, 2.024677, 15.165086], [1.386136, 2.02622, 13.683383], [-0.759205, 2.025557, 16.388497], [0.30957, 3.880192, 15.15923], [-1.834979, 3.873933, 13.688847], [2.451966, 3.882572, 16.388585], [0.309302, 0.170087, 15.157771], [4.591871, 0.175649, 13.685451]]}}, "notes_on_the_results": {"warnings": ["One barrier is too near zero for this method to settle the type of alignment."]}, "run_times": ["r²SCAN+rVV10 relaxation of a free sheet in VASP, on 10×10 k-points (3 atoms): 214 s on 16 vCPUs (AMD EPYC).", "r²SCAN and HSE06 bands of a free sheet in VASP, on 18×18 k-points (3 atoms): 207 s on 16 vCPUs (AMD EPYC).", "r²SCAN bands of a free sheet with spin–orbit coupling in VASP, on 36×36 k-points (3 atoms): 238 s on 16 vCPUs (AMD EPYC).", "r²SCAN+rVV10 relaxation of a free sheet in VASP, on 8×8 k-points (3 atoms): 341 s on 16 vCPUs (Intel Xeon).", "r²SCAN and HSE06 bands of a free sheet in VASP, on 12×12 k-points (3 atoms): 122 s on 16 vCPUs (AMD EPYC).", "r²SCAN bands of a free sheet with spin–orbit coupling in VASP, on 24×24 k-points (3 atoms): 206 s on 16 vCPUs (Intel Xeon).", "r²SCAN+rVV10 search for the stack's spacing in VASP, on 4×4 k-points (21 atoms): 482 s on 16 vCPUs (AMD EPYC).", "r²SCAN+rVV10 relaxation of the stack in VASP, on 4×4 k-points (21 atoms): 616 s on 16 vCPUs (AMD EPYC).", "r²SCAN+rVV10 energy and dipole of the stack in VASP, on 4×4 k-points (21 atoms): 235 s on 16 vCPUs (AMD EPYC).", "r²SCAN+rVV10 energy and dipole of the stack's lower sheet in VASP, on 4×4 k-points (12 atoms): 248 s on 16 vCPUs (Intel Xeon).", "r²SCAN+rVV10 energy and dipole of the stack's upper sheet in VASP, on 4×4 k-points (9 atoms): 84 s on 16 vCPUs (AMD EPYC)."]}